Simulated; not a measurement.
{"formula": "Ga7AlP8", "space_group": "F-43m", "property": "large polarons", "method": {"name": "r²SCAN, by Fröhlich's model and Feynman's solution of it, from the band masses, the Born charges and the vibrations at Γ", "program": "dft", "known_error": "In our tests on six simple semiconductors and halides, the electrons' coupling lay within 20% of the value that follows from measurements in five (listed by Devreese, arXiv:cond-mat/0004497) and was half of it in CuCl (whose measured phonon we took from memory), and holes, edges of d or f bands and compounds of Pb, Bi or Po weren't tested."}, "notes": ["Masses are in electron masses, at the polar phonons' energy from each band edge, and α is the Fröhlich coupling. The model leaves out short-range forces, which can trap a carrier whatever its α.", "The remaining notes are on the crystal's structure and ground state.", "The gap in r²SCAN is typically 20 to 30% too narrow, by our tests."], "structure": {"cell": {"a": 10.912}, "sites": [["Ga", "4a", 0, 0, 0], ["Ga", "24g", 0.0001, 0.25, 0.25], ["Al", "4b", 0.5, 0.5, 0.5], ["P", "16e", 0.375, 0.375, 0.375], ["P", "16e", 0.875, 0.875, 0.875]], "relaxed_in": "r²SCAN", "starting_structure": "an ordered model of a disordered alloy, made by putting other elements into a structure from the Materials Project or the Crystallography Open Database and relaxing it with the learned potential PET-OMat"}, "values": {"electron_frohlich_coupling": 0.209, "electron_polaron_binding_meV": 11, "electron_polaron_mass_m_e": 0.38, "hole_frohlich_coupling": 0.233, "hole_polaron_binding_meV": 12, "hole_polaron_mass_m_e": 0.46, "mean_longitudinal_polar_phonon_meV": 50}, "ground_state": {"method": "r²SCAN", "program": "dft", "energy_above_hull_meV_per_atom": 2, "magnetic_order": "none"}, "notes_on_the_results": {"notes": ["ε∞ is 9.11 and ε₀ is 11.2, and 1/ε∞ − 1/ε₀, as a mean over directions, is 0.0202. The longitudinal polar modes that screen most lie at about 52 meV.", "Electrons: the conductivity mass is 0.37, and α uses ⟨√m⟩² = 0.39. Summed over the polar modes, α is 0.21, and with a mean phonon of 50 meV the length √(ħ/2mω) is 13.9 Å. The polaron is bound by 10.5 meV, and its mass is 0.38. With the band's anisotropy, the coupling adds to the polaron's mass, to first order, as α = 0.25 would in a round band. By direction and band, the masses run from about 0.24 to 1.5 or more, so one mass stands for them only roughly.", "Holes: the conductivity mass is 0.44, and α uses ⟨√m⟩² = 0.49, over 3 bands. Summed over the polar modes, α is 0.23, and with a mean phonon of 50 meV the length √(ħ/2mω) is 12.5 Å. The polaron is bound by 11.7 meV, and its mass is 0.46. By direction and band, the masses run from about 0.098 to 2.8 or more, so one mass stands for them only roughly.", "Each band within 0.12 eV of an edge is calculated out to 0.4 Å⁻¹ from it, and interpolated smoothly between the calculated directions. The conductivity mass is from the carriers' mean squared speed in those bands, by Boltzmann's weights. Their kT is set to two fifths of the phonons' energy, so that a parabolic band's current would be carried at that energy.", "For the coupling and the range of masses, a band is taken as a parabola in each direction, which understates α and the polaron's mass where it flattens further out. Where it doesn't reach the phonons' energy, the parabola is fitted where it comes nearest to that, and is rough. In the coupling, a split-off band counts by its Boltzmann factor at 300 K, or is left out if it's over 0.04 eV away and flat in some direction. A polaron's mass is the conductivity mass times the factor that Feynman's whole solution gives for the ellipsoid that best fits its band."]}, "run_times": {"this_property": ["r²SCAN DFPT Γ-point phonons, permittivity and Born charges with their ground state (16 atoms, 4×4×4 k-mesh, 4×4×4 k-mesh for the density and further k-points of its own for the field's response): 49 s on 16 vCPUs (AMD EPYC).", "r²SCAN single point with band energies, 2 runs (16 atoms, 3×3×3 k-mesh): 12 s (bands at 50 k-points) and 12 s (bands at 49 k-points) on 16 vCPUs (AMD EPYC).", "r²SCAN single point with band energies, 2 runs (16 atoms, 3×3×3 k-mesh): 5 s (bands at 1 k-point) and 60 s (bands at 169 k-points) on 4 vCPUs.", "Together these used 24 vCPU-minutes."]}}